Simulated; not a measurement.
{"formula": "Zn2Mn(PO4)2", "space_group": "P-1", "property": "magnetocrystalline anisotropy and orbital moments", "method": {"name": "r²SCAN with spin–orbit coupling, in the projected form, by second variation", "program": "dft", "known_error": "On insulators with first-row d³ or high-spin d⁵ ions in our tests, it missed the measured anisotropy by up to 0.35 meV per magnetic atom. On eight of those in the DFT code, second variation missed by up to 0.13 meV, which was half of that crystal's measured value, and gave the wrong sign for one with a tiny anisotropy. r²SCAN has no unique form for spins that can tilt. On 60 random magnets with small cells, in the DFT code but with older PAW data and coarser k-meshes, the spin–orbit part in its multicollinear form, which we trust less, differed from the projected form's by a median of 21%, and had the other sign for 6. In the projected form, second variation came within 10% of self-consistent runs for 56 of the 58 of those that had both."}, "notes": ["These values belong to the calculated collinear order, which may well not be the real one, and another order would have others.", "The anisotropy is for 0 K, and includes the dipolar energy.", "The remaining notes are on the crystal's structure and ground state.", "In our tests on oxides of divalent Mn or Ni, the gap in r²SCAN with a U was mostly too narrow, by up to 1.8 eV.", "r²SCAN+U can choose the wrong magnetic order, or give one to a crystal that really has none."], "caution": "Some of these results are doubtful; see the notes after them.", "values": {"anisotropy_constant_MJ_per_m3": 0.0069, "anisotropy_energy_meV_per_magnetic_atom": 0.0064, "easy_axis": "[0.88 1 −0.09]", "hard_axis": "[−0.55 0.32 1]", "direction_is_clear_of_the_known_error": false, "spin_magnetisation_T": 0.39}, "structure": {"cell": {"a": 5.065, "b": 5.165, "c": 6.468, "alpha": 74.22, "beta": 86.49, "gamma": 65.99}, "sites": [["Zn", "2i", 0.2901, 0.2442, 0.3104], ["Mn", "1a", 0, 0, 0], ["P", "2i", 0.349, 0.3757, 0.7754], ["O", "2i", 0.1257, 0.6888, 0.6789], ["O", "2i", 0.2474, 0.2355, 0.9898], ["O", "2i", 0.3541, 0.6176, 0.1879], ["O", "2i", 0.3884, 0.1721, 0.6278]], "relaxed_in": "r²SCAN+U (U = 1.7 eV on Mn)", "starting_structure": "a calculated one from the Open Quantum Materials Database"}, "ground_state": {"method": "r²SCAN+U", "program": "dft", "energy_above_hull_meV_per_atom": 20, "magnetic_order": "ferromagnetic", "kind_of_order_is_decided_in_this_method": false}, "notes_on_the_results": {"notes": ["Spin–orbit coupling is added to the collinear state by second variation. In r²SCAN the spin moments within atomic spheres are Mn 4.13 μB. This calculation leaves out the U, so its moments and gap differ from the ground state's. Without spin–orbit coupling, and on a rough k-mesh, the gap is about 2.7 eV.", "The easiest direction comes out as [0.88 1 −0.09]. Spins along [−0.97 1 −0.46] cost 0.0064 meV per magnetic atom more, and along [−0.55 0.32 1], the hardest, 0.0915. The barrier between the first two is K = 0.0069 MJ/m³. K is less than semilocal functionals usually miss by in an insulator, so which direction is easier isn't settled.", "In meV per magnetic atom, the energy along [−0.97 1 −0.46] less that along [0.88 1 −0.09] is made of −0.0042 from spin–orbit coupling in second variation and +0.0106 from the dipolar fields between the atoms (without a sample's shape). Half the change in each element's spin–orbit energy is Zn +0.0014, Mn −0.0080, P +0.0013, O +0.0014. That splits what two elements cause together equally between them, and would add up to the first part if second order were exact.", "Orbital moments projected on orthogonalised (Löwdin) atomic orbitals are all under 0.002 μB.", "The anisotropy field 2|K|/M would be 0.044 T and the hardness 0.24, but no field, magnetic hardness or energy product is given as a value, since K's sign isn't settled.", "The dipolar part is summed over the spin density of the run without spin–orbit coupling. It leaves out each atom's field on itself, taking an atom to be all the points that lie nearest to it. With touching spheres as the atoms, it would be +0.0024 meV per magnetic atom, in place of +0.0106.", "In its projected form, r²SCAN sees the spin density only along the direction that is being tested, so a tilt of the spins away from that direction has no exchange field.", "The finest k-mesh has 600 points, with a smearing of 0.05 eV. The directions are compared by their free energies at that smearing. The PAW data and the cutoff, of 594 eV, are the defaults of the DFT code.", "The remaining notes are on the crystal's structure and ground state.", "The crystal lies 20 meV per atom above another structure of this formula, one built by analogy with a form of Mg₂MnP₂O₈, in space group P2_1/c.", "The magnetic order is undecided, since the lowest states are too close to rank with confidence.", "The gap depends on the order: in r²SCAN+U and on the same k-points, another state, with opposed spins and no net moment, has a gap that is 0.08 eV wider."]}, "run_times": {"this_property": ["r²SCAN single point (13 atoms, 75 k-points, spin-polarised): 25 s on 4 vCPUs (Intel Xeon).", "NumPy and SciPy, dipolar sum over the spin density: 12 s on 4 vCPUs (Intel Xeon).", "r²SCAN single point with force-theorem magnetic anisotropy, continued from the converged state (13 atoms, 75 k-points, 600-point k-mesh for the non-self-consistent bands, spin-polarised): 3.8 min on 4 vCPUs (Intel Xeon).", "Together these used 18 vCPU-minutes."]}}